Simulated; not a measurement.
{"formula": "Bi2Si2O7", "space_group": "C2/m", "property": "point defect", "of": {"defect": "Pb on Bi's site"}, "method": {"name": "r²SCAN supercell at one k-point, searched from several starting structures in PBEsol, relaxed in VASP, given its energies by single points in our DFT code, corrected for its size, and set against HSE06's band edges", "program": "VASP 6.6.1 for the supercells' structures, with our DFT code for their energies, our DFT code for the band edges and the permittivity, and pydefect 0.10.1 for the correction", "known_error": "Twenty-four acceptors' levels were 0.26 eV from measured ones on average, and mostly too deep, and localised holes were up to 0.8 eV too deep; formation energies were 0.5 eV off for Schottky and Frenkel pairs, nearly all in halides, and a like calculation of neutral oxygen vacancies was 0.8 eV off. All those tests but the oxygen vacancies' had VASP's energies for the supercells, and not our DFT code's. The cells weren't relaxed again in our DFT code, which would usually change the energies only slightly."}, "notes": ["Charges from +1 to −1 were calculated, in a supercell of 88 atoms whose images lie 10.8 Å apart. There, at one mean-value k-point, away from Γ, VASP relaxed nine defect structures with PBEsol, and then, with r²SCAN, the best at each charge that the defect held. A relaxation stops, often at its first step in the second functional, once it is predicted to gain under 4 meV more in the first or 8 meV in the second, and that gain is counted. One that runs out of steps may have up to 50 meV left. The size correction (after Kumagai and Oba) uses a static permittivity of 11 to 26 by axis.", "Spin–orbit coupling is left out, and could move a level in the 6p shell of Pb by half an eV or more, though hardly one in its 6s shell.", "The remaining notes are on the crystal's structure and ground state.", "With spin–orbit coupling a gap in r²SCAN is usually too narrow, so it needn't be nearer the real one than the gap without."], "caution": "Some of these results are doubtful; see the notes after them.", "values": {"host_band_gap_eV": 3.48, "stable_charges": [1, 0, -1], "transition_levels": [{"charges": "+1/0", "above_valence_band_eV": 0.87, "below_conduction_band_eV": 2.61}, {"charges": "0/-1", "above_valence_band_eV": 0.92, "below_conduction_band_eV": 2.56, "kind": "hole localised at the defect"}], "formation_energy_with_fermi_level_at_valence_band_top_eV": {"+1": -0.22, "0": 0.66, "-1": 1.58}, "formation_energy_with_fermi_level_in_mid_gap_eV": -0.16, "growth_for_these_energies": {"favours_the_defect": "most", "chemical_potentials_from_elements_at_0_K_eV": {"Pb": -1.69, "Bi": -1.9}, "in_equilibrium_with": ["the phases into which the crystal would decompose, in its place", "O₂ gas at 1000 K and 1 bar", "solid SiO₂ from the Materials Project", "solid Bi₄Si₃O₁₂ from the Materials Project", "solid PbSiO₃ from the Materials Project"]}, "unpaired_electrons": {"+1": 0, "0": 1, "-1": 0}}, "structure": {"cell": {"a": 7.093, "b": 9.271, "c": 4.714, "beta": 99.98}, "sites": [["Bi", "4g", 0, 0.306, 0], ["Si", "4i", 0.2185, 0, 0.4285], ["O", "2c", 0, 0, 0.5], ["O", "4i", 0.3692, 0, 0.7355], ["O", "8j", 0.2503, 0.1455, 0.251]], "relaxed_in": "r²SCAN", "starting_structure": "a calculated one, made by putting other elements into a structure from the Materials Project or the Crystallography Open Database and relaxing it with the learned potential PET-OMat"}, "ground_state": {"method": "r²SCAN", "program": "our DFT code", "energy_above_hull_meV_per_atom": 53, "magnetic_order": "none"}, "notes_on_the_results": {"notes": ["Aligned by the mean electrostatic potential, HSE06's valence-band top lies 0.52 eV below r²SCAN's, and its conduction-band bottom 0.23 eV above r²SCAN's, whose gap is 2.73 eV with the supercell's settings. These values leave out spin–orbit coupling, which narrows the ground state's gap by 0.46 eV. Unless it is said below, a deep level stays put while those edges move, so its depth changes by that edge's shift.", "The formation energies and levels are from single points in our DFT code with r²SCAN, at the same k-point, on the structures that VASP relaxed: the perfect cell's and the defect's at charges of +1, 0 and −1, and also as the trapped hole distorts it. The elements' energies are our DFT code's too, as the chemical potentials are. The structures, the spins, the orbitals that decide which states count and the relaxation that follows a capture are VASP's. So are r²SCAN's own gap and band edges above.", "At the level (0/−1) the hole is localised on a single Pb (one with 6 O neighbours). Its energy is taken from the orbital that it empties, in the distorted cell with that orbital filled, since r²SCAN would spread it out, and moves with the valence-band top from r²SCAN to HSE06. In our tests holes that spread this far over their neighbours came out 0.2 to 0.3 eV too deep in a cell of the usual size.", "At a charge of −1, it has 6 O at 2.46 to 2.55 Å, where Bi had 6 O at 2.29 to 2.46 Å. At a charge of +1, it has 6 O at 2.20 to 2.23 Å, where Bi had 6 O at 2.29 to 2.46 Å. At a charge of 0 the defect has the localised hole. 36% of its orbital is on one Pb, with 41% in all on four O nearby. The Pb's 6 bonds to O, of 2.46 to 2.55 Å, shorten by between 0.11 and 0.18 Å.", "These energies put the crystal 53 meV per atom above its competing phases of other formulas, so it is taken as level with them, which narrows the chemical potentials' range or fixes them.", "The following capture's numbers are only for information, and aren't settled, since the carrier is loosely trapped, and in GaN such a one's emission came out 0.8 eV too low. At a charge of 0 the defect can capture an electron from the conduction-band bottom, which frees 2.56 eV. The atoms then move, by 4.6 amu^½ Å in mass-weighted distance, and give 1.18 eV to phonons, so the emission peaks at 1.38 eV. Of that relaxation, 0.38 eV is the correction for the cell's size, mostly for the ions' polarisation beyond it. The motion and its forces are only those within the cell. By the forces that set off that motion, the phonons' mean energy is 65 meV, and so the Huang–Rhys factor is 18. That makes the band 0.65 eV wide at half its height in the cold, and 0.71 eV at 300 K. The two states' parabolas cross 0.40 eV up, which is the classical barrier to capture without light. Any error in HSE06's gap passes into these energies.", "Whether the perfect crystal traps a hole as deeply isn't known.", "O₂ is taken as no richer than at 1000 K and 1 bar, and all else is at 0 K. With the Fermi level less than 0.22 eV above the valence-band top, or less than 1.90 eV below the conduction-band bottom, its energy is below zero, so it would form until it had pushed the Fermi level back. No growth is in equilibrium with so unstable a crystal. Its own atoms' chemical potentials are on average 0.05 eV higher than those that are used, and one element's may be many times that, which would shift the formation energies, but not the levels.", "The charge 0 is stable by only 0.03 eV, which is within this method's error, so it may not be stable at all. Only the nearest neighbours are listed, so longer bonds may be left out. In such a compound of Bi, HSE06's gap may be too wide as well as too narrow, and the levels' depths err with it. The edges' error also passes into the formation energies of charged states, and of those with a shallow or localised carrier.", "The remaining notes are on the crystal's structure and ground state.", "Without spin–orbit coupling, a wide gap in r²SCAN of an oxide of Bi is typically within about 10% of the measured edge of absorption."]}, "run_times": {"this_property": ["Our DFT code, r²SCAN single point, 6 runs: from 6 s (11 atoms, 75 k-points) to 86 s (88 atoms, 1 k-point) on 4 vCPUs (Intel Xeon), summing to 3.9 min.", "Our DFT code, HSE06 single point with band energies (11 atoms, 75 k-points, bands at 2 k-points): 27 s on 16 vCPUs (AMD EPYC).", "Our DFT code, r²SCAN single point with band energies (11 atoms, 128 k-points, bands at 4 k-points): 7 s on 4 vCPUs (Intel Xeon 6975P-C).", "Our DFT code, r²SCAN DFPT Γ-point phonons, permittivity and Born charges with their ground state (11 atoms, 96 k-points, further k-points of its own for the field's response): 25 s on 16 vCPUs (AMD EPYC).", "pydefect, finite-size charge corrections, 16 runs: 2 to 4 s each on 4 vCPUs (AMD EPYC), summing to 41 s.", "Our DFT code, r²SCAN single point with band energies (11 atoms, 128 k-points, bands at 18 k-points): 10 s on 4 vCPUs (Intel Xeon).", "Its runs, timed or not, include those on the perfect crystal, and any on an element, but not those behind its hull of competing phases."]}}